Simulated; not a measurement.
{"formula": "Co2(PO4)Cl", "space_group": "C2/c", "property": "relaxed structure and formation energy", "method": {"name": "r²SCAN+U (U = 2.3 eV on Co)", "program": "dft", "known_error": "On oxides and halides with a U in our tests, it missed measured formation enthalpies by 0.03 eV per atom and volumes by 1% on average. Its competing phases and elements may have used one too. Put on one zero, their energies agreed within 0.13 meV per atom in nine of ten, but about one magnetic run in fifty ended in another state."}, "notes": ["A learned potential took the relaxation's first steps, and DFT finished it. No distortion of lower symmetry was looked for, except any that an order of spins or orbitals brings, so the crystal may be unstable against one.", "The hull is built from a list of measured and predicted phases of these elements, in the same method. Most of those were relaxed by a learned potential and then loosely by DFT, which in a few left the potential's cell as it was.", "The energies of the metals with a U, and of O₂, F₂ and Cl₂, each have a shift that is fitted to measured formation enthalpies.", "A label such as Co1 counts that element's sites, in the structure's order.", "The formation energy is relative to Co's fitted energy, black P (measured enthalpies usually start from red P or else from white P, which lies higher), O₂'s fitted energy and Cl₂'s fitted energy.", "Our list of phases has no other structure of this formula, so none was compared.", "In our tests on oxides, the gap in r²SCAN with a U missed measured ones by 0.5 eV on average, and was about as often too wide as too narrow.", "r²SCAN+U can choose the wrong magnetic order, or give one to a crystal that really has none."], "caution": "Some of these results are doubtful; see the notes after them.", "structure": {"cell": {"a": 13.573, "b": 9.146, "c": 9.243, "beta": 133.08}, "sites": [["Co", "4a", 0, 0, 0], ["Co", "4e", 0, 0.2719, 0.25], ["Co", "8f", 0.181, 0.2574, 0.1732], ["P", "8f", 0.2327, 0.0084, 0.4847], ["O", "8f", 0.1239, 0.096, 0.2861], ["O", "8f", 0.153, 0.0709, 0.0257], ["O", "8f", 0.1692, 0.381, 0.346], ["O", "8f", 0.1895, 0.4059, 0.032], ["Cl", "8f", 0.0737, 0.2646, 0.5765]], "relaxed_in": "r²SCAN+U (U = 2.3 eV on Co)", "before_relaxation": {"source": "a measured one from the Crystallography Open Database", "space_group": "C2/c", "cell": {"a": 13.514, "b": 9.132, "c": 9.22, "beta": 132.9}, "sites": [["Co", "4a", 0, 0, 0], ["Co", "4e", 0, 0.2743, 0.25], ["Co", "8f", 0.1839, 0.2581, 0.1741], ["P", "8f", 0.232, 0.0086, 0.4856], ["O", "8f", 0.1255, 0.0959, 0.2868], ["O", "8f", 0.1512, 0.0708, 0.0247], ["O", "8f", 0.1696, 0.3822, 0.3438], ["O", "8f", 0.1911, 0.4067, 0.0313], ["Cl", "8f", 0.0725, 0.2672, 0.5748]]}}, "values": {"formation_energy_eV_per_atom": -1.861, "energy_above_hull_meV_per_atom": 0, "band_gap_eV": 3.28, "gap_is_direct": false, "least_direct_gap_eV": 3.32, "density_g_per_cm3": 3.94, "volume_Å3_per_atom": 13.1, "magnetic_order": "ferrimagnetic", "kind_of_order_is_decided_in_this_method": false, "net_moment_μB_per_formula_unit": 0.0, "dimensions_of_bonding": 3, "is_polar": false, "nearest_neighbours_Å": {"P–O": 1.5, "Co–O": 1.94, "Co–Cl": 2.44}, "neighbours": {"Co1 and Co3": "4 O at 1.94 to 2.23 Å and 2 Cl at 2.44 to 2.53 Å [CoO₄Cl₂ octahedron, uneven bonds, angles 75 to 103°]", "Co2": "4 O (2 at 2.07 and 2 at 2.18 Å) and 2 Cl at 2.45 Å [CoO₄Cl₂ octahedron, angles 77 to 122°]", "P": "4 O (1 at 1.50, 2 at 1.55 and 1 at 1.58 Å)", "O1": "1 P at 1.58 Å and 3 Co (1 at 2.13, 1 at 2.18 and 1 at 2.23 Å)", "O2 and O3": "1 P at 1.55 Å and 2 Co at 2.03 to 2.07 Å", "O4": "1 P at 1.50 Å and 1 Co at 1.94 Å (P–O–Co 151°)", "Cl": "4 Co (1 at 2.44, 1 at 2.45 and 2 at 2.53 Å)"}, "shortest_distances_of_other_pairs_Å": {"Co–Co": 2.96}, "lowest_mixture_of_other_formulas": [{"formula": "Co3(PO4)2", "space_group": "P2_1/c", "share_of_atoms": 0.812, "formation_energy_eV_per_atom": -2.041, "structure_is_from": "the Materials Project"}, {"formula": "CoCl2", "space_group": "R-3m", "share_of_atoms": 0.188, "formation_energy_eV_per_atom": -1.074, "structure_is_from": "the Materials Project"}], "energy_above_that_mixture_meV_per_atom": -2}, "measured": ["Measured at an unlisted temperature: a = 13.514 Å, b = 9.132 Å, c = 9.220 Å and β = 132.90° (Crystal Structure Communications 10, 1251, 1981; COD 1542152). The relaxed volume is 0.6% larger. In the measured cell, the relaxed fractional coordinates put every atom within 0.04 Å of its measured place.", "Measured: density 3.92 g/cm³ (single crystal).", "Measured: volume 13.02 Å³/atom (diffraction)."], "notes_on_the_results": {"notes": ["Through their 4 O and 2 Cl, Co1 and Co2 each share faces with 2 Co, edges with 2 Co, and corners with 2 Co (Co–Cl–Co 102 to 108°) and 4 P. Through its 4 O and 2 Cl, Co3 shares faces with 2 Co, and corners with 4 Co (Co–Cl–Co 102 to 173°) and 4 P. Through its 4 O, P shares corners with 8 Co.", "The relaxed crystal is itself among the listed phases, one from the Materials Project, and the Materials Project or the COD lists a sample in its space group.", "The magnetic order is undecided, since the lowest states are too close to rank with confidence. Its opposed Co moments are equal, as in an antiferromagnet, and it counts as ferrimagnetic only because no symmetry relates their sites.", "Occupations of the d shells' natural orbitals, out of 1 for each spin, with U = 2.3 eV on Co: Co1, majority 1.00 × 4, 0.99 and minority 1.00, 0.99, 0.13, 0.10, 0.04; Co2, majority 1.00 × 4, 0.99 and minority 1.00, 0.99, 0.11 × 2, 0.04; Co3, majority 1.00 × 3, 0.99 × 2 and minority 0.99 × 2, 0.13, 0.09, 0.05.", "The electrons with a U may settle in several states, and this is the lowest that a search found in this cell.", "Both edges of the gap belong to the spin of the positive moments. The least direct gap within one spin lies at the zone-boundary point k = (0.5, 0.5, 0). Here k is in the reciprocal axes of the conventional cell."]}, "run_times": {"relaxation_and_ground_state": ["The learned potential PET-OMat, first guess at the structure, which DFT may not use (32 atoms): 10 s on 4 vCPUs (Intel Xeon).", "r²SCAN+U single point, 61 runs (spin-polarised): from 11 s (32 atoms, 3×3×3 k-mesh, light settings) to 3.0 min (32 atoms, 105 k-points) on 16 vCPUs (AMD EPYC), summing to 35 min.", "r²SCAN+U single point (32 atoms, 3×3×3 k-mesh, light settings): 23 s on 4 vCPUs (AMD EPYC).", "r²SCAN+U search for the lowest filling of the orbitals, 2 runs (32 atoms, spin-polarised, light settings): 1.7 min (8 k-points) and 14 min (2×2×2 k-mesh) on 4 vCPUs (AMD EPYC).", "r²SCAN+U relaxation, 4 runs (32 atoms, spin-polarised): from 53 s (3×3×3 k-mesh, 6 steps) to 4.7 min (105 k-points, 5 steps) on 16 vCPUs (AMD EPYC), summing to 13 min.", "r²SCAN+U single point with band energies, 3 runs (32 atoms, 105 k-points, spin-polarised): from 61 s (bands at 45 k-points) to 1.9 min (bands at 122 k-points) on 16 vCPUs (AMD EPYC), summing to 4.1 min.", "Together these used 15 vCPU-hours."]}}